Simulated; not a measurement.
{"material": "KNbO₃/LaScO₃ on LaAl₀.₅Y₀.₅O₃(001)", "family": "junctions of perovskite oxides", "design": {"substrate": "LaAl0.5Y0.5O3", "face": "001", "first": "KNbO3", "second": "LaScO3"}, "junction": "KNbO₃/LaScO₃ on LaAl₀.₅Y₀.₅O₃(001)", "structure": "perovskite", "substrate": "LaAl₀.₅Y₀.₅O₃", "face": "(001)", "method": {"program": "dft", "version": "0.2.0 for most permittivities and relaxations of superlattices", "settings": "PAW at 520 eV. Each layer is relaxed in r²SCAN as a strained bulk crystal. Its band edges are those of a dielectric-dependent hybrid, which is PBE0 with its share of exact exchange set once to the inverse of the layer's electronic permittivity in r²SCAN. r²SCAN adds the shifts from a finer k-mesh and from spin–orbit coupling. The potentials at the atoms of an r²SCAN superlattice line up the two layers, whose middles are held while the interfaces relax, and the barriers are the mean of its two interfaces'."}, "check_against_measurements": {"summary": "The barrier for holes was compared with five measured junctions (Schafranek et al., 2011; Treske et al., 2015; Baniecki et al., 2017; Kim et al., 2019; Hoffmann et al., 2026), which are too few for a verdict. Two of the five are photoemission values that their authors think 0.3 and 0.4 eV too small, and two more junctions were left out since laboratories disagree. Its mean error was 0.58 eV in a value, more than the measured values' mean size of 0.34 eV, and 0.43 eV in a change between two junctions, which beats predicting no change (0.73 eV) only through one of the five. Two barriers calculated as 1.1 eV were measured as 0.16 and 0.30 eV, and one calculated as −0.54 eV as 0.15 eV. HSE06, which hadn't been chosen beforehand, did better on the same five, with 0.37 eV in a value and 0.16 eV in a change. The barrier for electrons did worse than predicting no change, with a mean error of 1.2 eV on six junctions, whose values were derived from valence offsets and gaps, or from tunnelling fits that their authors call underestimates (Kim et al., 2017 and 2019; Cho et al., 2021). Alloys and the gaps are unchecked.", "properties": {"barrier for holes": {"bar": "missed, with too few cases, an error in a change of 0.43 eV, against a bar of 0.35 and 0.73 for predicting no change, and an error in a value of 0.58 eV, against a bar of 0.17", "least_change_taken_as_resolved": "0.75 eV"}}, "failed": {"barrier for electrons": "an error in a change of 0.83 eV, against a bar of 0.13 and 0.27 for predicting no change"}}, "warnings": "An alloy is one small ordered cell, the interfaces are undoped, and the atoms don't vibrate. Whether a layer could be grown, or would relax its strain, separate or take another structure, is untested. Each bulk layer keeps a centre of inversion, so a ferroelectric is calculated unpolarised. The superlattice's free planes can polarise. In five junctions with a titanate, barring their moves in the plane changed the r²SCAN line-up by up to 0.05 eV. Relaxed in the DFT code's r²SCAN, eleven alloys' lattice constants lay from 0.1% below to 0.8% above the interpolated ones, so an alloy's strains can be out by that much. Two B cations in equal amounts are in rock-salt order, whose gap may be far from a random alloy's. The layers share an AO plane at one interface and a BO₂ plane at the other, and the barriers are the mean of the two. Those planes leave no charge even where the cations' valences differ, so any electron gas is left out.", "definitions": "The barrier for electrons is the second layer's conduction edge less the first's, and that for holes is the first's valence edge less the second's. Of the four methods, the last is the result, and the only one that the check against measurements speaks of. The substrate only sets the lattice in the plane. Strain is positive under tension, against a lattice that in an alloy is interpolated linearly between calculated ones.", "barriers_from_the_first_layer_into_the_second_eV": {"r²SCAN": {"electrons": 2.612, "holes": -0.064}, "HSE06": {"electrons": 3.068, "holes": -0.059}, "dielectric-dependent hybrid": {"electrons": 3.11, "holes": 0.177}, "that hybrid with spin–orbit coupling": {"electrons": 3.155, "holes": 0.173}}, "calculated_alignment": "straddling (type I)", "layers": [{"material": "KNbO₃", "is_an_ordered_model_of_an_alloy": false, "strains_along_the_cell_vectors_in_the_plane_percent": [0.53, 0.53], "principal_strains_in_the_plane_percent": [0.53, 0.53], "strain_along_the_growth_percent": -0.2, "mean_bonds_A": {"Nb–O": 2.004}, "mean_B_O_B_angles_degrees": {"in the plane": 180.0, "across the plane": 180.0}, "electronic_permittivity_r2scan": 5.76, "share_of_exact_exchange": 0.174, "orbitals_of_the_edges_r2scan": {"valence": {"O 2p": 1.0}, "conduction": {"Nb 4d": 1.0}}, "gap_eV": {"r²SCAN": 1.914, "HSE06": 2.791, "dielectric-dependent hybrid": 2.898, "that hybrid with spin–orbit coupling": 2.857}, "structure_before_relaxing_A": {"symbols": ["O", "O", "O", "O", "O", "O", "O", "O", "O", "O", "O", "O", "Nb", "Nb", "Nb", "Nb", "K", "K", "K", "K"], "cell": [[5.682, 0.0, 0.0], [0.0, 5.682, 0.0], [0.0, 0.0, 7.966655]], "positions": [[1.27845, 1.56255, -0.199195], [4.11945, 1.27845, 0.199195], [1.56255, 4.40355, -0.199195], [4.40355, 4.11945, 0.199195], [0.28406, 0.0, 1.991664], [2.55694, 2.841, 1.991664], [1.27845, 1.56255, 4.182522], [4.11945, 1.27845, 3.784133], [1.56255, 4.40355, 4.182522], [4.40355, 4.11945, 3.784133], [-0.28406, 0.0, 5.974992], [3.12506, 2.841, 5.974992], [0.0, 0.0, 0.0], [2.841, 2.841, 0.0], [0.0, 0.0, 3.983328], [2.841, 2.841, 3.983328], [2.841, 0.0, 1.991664], [0.0, 2.841, 1.991664], [2.841, 0.0, 5.974992], [0.0, 2.841, 5.974992]]}, "structure_after_relaxing_A": {"symbols": ["O", "O", "O", "O", "O", "O", "O", "O", "O", "O", "O", "O", "Nb", "Nb", "Nb", "Nb", "K", "K", "K", "K"], "cell": [[5.682, 0.0, 0.0], [0.0, 5.682, 0.0], [0.0, 0.0, 7.976336]], "positions": [[1.420505, 1.420508, 7.976317], [4.261505, 1.420492, 1.8e-05], [1.420495, 4.261508, 7.976317], [4.261495, 4.261492, 1.8e-05], [1.7e-05, -5e-06, 1.994084], [2.840983, 2.840995, 1.994084], [1.420505, 1.420508, 3.988186], [4.261505, 1.420492, 3.98815], [1.420495, 4.261508, 3.988186], [4.261495, 4.261492, 3.98815], [5.681983, 5e-06, 5.982252], [2.841017, 2.841005, 5.982252], [0.0, 0.0, 0.0], [2.841, 2.841, 0.0], [0.0, 0.0, 3.988168], [2.841, 2.841, 3.988168], [2.840975, -9e-06, 1.994084], [2.5e-05, 2.840991, 1.994084], [2.841025, 9e-06, 5.982252], [-2.5e-05, 2.841009, 5.982252]]}}, {"material": "LaScO₃", "is_an_ordered_model_of_an_alloy": false, "strains_along_the_cell_vectors_in_the_plane_percent": [-0.89, -0.89], "principal_strains_in_the_plane_percent": [-0.89, -0.89], "strain_along_the_growth_percent": 0.63, "mean_bonds_A": {"Sc–O": 2.096}, "mean_B_O_B_angles_degrees": {"in the plane": 149.0, "across the plane": 148.7}, "electronic_permittivity_r2scan": 4.64, "share_of_exact_exchange": 0.215, "orbitals_of_the_edges_r2scan": {"valence": {"O 2p": 0.96, "La 5p": 0.011, "La 5d": 0.019, "La 4f": 0.006}, "conduction": {"O 2p": 0.024, "Sc 3d": 0.631, "La 5d": 0.103, "La 4f": 0.242}}, "gap_eV": {"r²SCAN": 4.462, "HSE06": 5.799, "dielectric-dependent hybrid": 6.185, "that hybrid with spin–orbit coupling": 6.184}, "structure_before_relaxing_A": {"symbols": ["O", "O", "O", "O", "O", "O", "O", "O", "O", "O", "O", "O", "Sc", "Sc", "Sc", "Sc", "La", "La", "La", "La"], "cell": [[5.682, 0.0, 0.0], [0.0, 5.682, 0.0], [0.0, 0.0, 8.150582]], "positions": [[1.27845, 1.56255, -0.203782], [4.11945, 1.27845, 0.203782], [1.56255, 4.40355, -0.203782], [4.40355, 4.11945, 0.203782], [0.284076, 0.0, 2.037645], [2.556924, 2.841, 2.037645], [1.27845, 1.56255, 4.279073], [4.11945, 1.27845, 3.871509], [1.56255, 4.40355, 4.279073], [4.40355, 4.11945, 3.871509], [-0.284076, 0.0, 6.112936], [3.125076, 2.841, 6.112936], [0.0, 0.0, 0.0], [2.841, 2.841, 0.0], [0.0, 0.0, 4.075291], [2.841, 2.841, 4.075291], [2.841, 0.0, 2.037645], [0.0, 2.841, 2.037645], [2.841, 0.0, 6.112936], [0.0, 2.841, 6.112936]]}, "structure_after_relaxing_A": {"symbols": ["O", "O", "O", "O", "O", "O", "O", "O", "O", "O", "O", "O", "Sc", "Sc", "Sc", "Sc", "La", "La", "La", "La"], "cell": [[5.682, 0.0, 0.0], [0.0, 5.682, 0.0], [0.0, 0.0, 8.158208]], "positions": [[1.167503, 1.678482, 7.733199], [4.008503, 1.162518, 0.425008], [1.673497, 4.519482, 7.733199], [4.514497, 4.003518, 0.425008], [0.547571, 0.162009, 2.039552], [2.293429, 3.003009, 2.039552], [1.167503, 1.678482, 4.504112], [4.008503, 1.162518, 3.654095], [1.673497, 4.519482, 4.504112], [4.514497, 4.003518, 3.654095], [5.134429, -0.162009, 6.118656], [3.388571, 2.678991, 6.118656], [0.0, 0.0, 0.0], [2.841, 2.841, 0.0], [0.0, 0.0, 4.079104], [2.841, 2.841, 4.079104], [2.898673, -0.222006, 2.039552], [-0.057673, 2.618994, 2.039552], [2.783327, 0.222006, 6.118656], [0.057673, 3.063006, 6.118656]]}}], "superlattice": {"thicknesses_A": {"KNbO₃": 21.9, "LaScO₃": 26.5}, "atoms_held": [1, 3, 6, 8, 11, 14, 17, 20, 23, 26, 29, 31, 34, 36, 39, 42, 45, 48, 51, 53, 56, 59, 63, 66, 70, 73, 76, 79, 82, 85, 89, 92, 95, 98, 102, 105, 108, 111, 115, 118], "structure_before_relaxing_A": {"symbols": ["O", "O", "O", "O", "O", "O", "O", "O", "O", "O", "O", "O", "O", "O", "O", "O", "O", "O", "O", "O", "O", "O", "O", "O", "O", "O", "O", "O", "O", "O", "O", "O", "O", "Nb", "Nb", "Nb", "Nb", "Nb", "Nb", "Nb", "Nb", "Nb", "Nb", "Nb", "K", "K", "K", "K", "K", "K", "K", "K", "K", "K", "K", "O", "O", "O", "O", "O", "O", "O", "O", "O", "O", "O", "O", "O", "O", "O", "O", "O", "O", "O", "O", "O", "O", "O", "O", "O", "O", "O", "O", "O", "O", "O", "O", "O", "O", "O", "O", "O", "O", "O", "Sc", "Sc", "Sc", "Sc", "Sc", "Sc", "Sc", "Sc", "Sc", "Sc", "Sc", "Sc", "Sc", "La", "La", "La", "La", "La", "La", "La", "La", "La", "La", "La", "La", "La"], "cell": [[5.682, 0.0, 0.0], [0.0, 5.682, 0.0], [0.0, 0.0, 48.4491]], "positions": [[1.420505, 1.420508, 48.449081], [1.420505, 1.420508, 7.976317], [1.420505, 1.420508, 15.952653], [4.261505, 1.420492, 7.976354], [4.261505, 1.420492, 15.95269], [1.420495, 4.261508, 48.449081], [1.420495, 4.261508, 7.976317], [1.420495, 4.261508, 15.952653], [4.261495, 4.261492, 7.976354], [4.261495, 4.261492, 15.95269], [1.7e-05, 5.681995, 1.994084], [1.7e-05, 5.681995, 9.97042], [1.7e-05, 5.681995, 17.946756], [2.840983, 2.840995, 1.994084], [2.840983, 2.840995, 9.97042], [2.840983, 2.840995, 17.946756], [1.420505, 1.420508, 3.988186], [1.420505, 1.420508, 11.964522], [1.420505, 1.420508, 19.940858], [4.261505, 1.420492, 3.98815], [4.261505, 1.420492, 11.964486], [4.261505, 1.420492, 19.940822], [1.420495, 4.261508, 3.988186], [1.420495, 4.261508, 11.964522], [1.420495, 4.261508, 19.940858], [4.261495, 4.261492, 3.98815], [4.261495, 4.261492, 11.964486], [4.261495, 4.261492, 19.940822], [5.681983, 5e-06, 5.982252], [5.681983, 5e-06, 13.958588], [2.841017, 2.841005, 5.982252], [2.841017, 2.841005, 13.958588], [2.841017, 2.841005, 21.934924], [0.0, 0.0, 0.0], [0.0, 0.0, 7.976336], [0.0, 0.0, 15.952672], [2.841, 2.841, 7.976336], [2.841, 2.841, 15.952672], [0.0, 0.0, 3.988168], [0.0, 0.0, 11.964504], [0.0, 0.0, 19.94084], [2.841, 2.841, 3.988168], [2.841, 2.841, 11.964504], [2.841, 2.841, 19.94084], [2.840975, 5.681991, 1.994084], [2.840975, 5.681991, 9.97042], [2.840975, 5.681991, 17.946756], [2.5e-05, 2.840991, 1.994084], [2.5e-05, 2.840991, 9.97042], [2.5e-05, 2.840991, 17.946756], [2.841025, 9e-06, 5.982252], [2.841025, 9e-06, 13.958588], [5.681975, 2.841009, 5.982252], [5.681975, 2.841009, 13.958588], [5.681975, 2.841009, 21.934924], [1.167503, 1.678482, 23.549467], [1.167503, 1.678482, 31.707675], [1.167503, 1.678482, 39.865883], [4.008503, 1.162518, 24.399484], [4.008503, 1.162518, 32.557692], [4.008503, 1.162518, 40.7159], [4.008503, 1.162518, 0.425008], [1.673497, 4.519482, 23.549467], [1.673497, 4.519482, 31.707675], [1.673497, 4.519482, 39.865883], [4.514497, 4.003518, 24.399484], [4.514497, 4.003518, 32.557692], [4.514497, 4.003518, 40.7159], [4.514497, 4.003518, 0.425008], [0.547571, 0.162009, 26.014028], [0.547571, 0.162009, 34.172236], [0.547571, 0.162009, 42.330444], [2.293429, 3.003009, 26.014028], [2.293429, 3.003009, 34.172236], [2.293429, 3.003009, 42.330444], [1.167503, 1.678482, 28.478588], [1.167503, 1.678482, 36.636796], [1.167503, 1.678482, 44.795004], [4.008503, 1.162518, 27.628571], [4.008503, 1.162518, 35.786779], [4.008503, 1.162518, 43.944987], [1.673497, 4.519482, 28.478588], [1.673497, 4.519482, 36.636796], [1.673497, 4.519482, 44.795004], [4.514497, 4.003518, 27.628571], [4.514497, 4.003518, 35.786779], [4.514497, 4.003518, 43.944987], [5.134429, 5.519991, 21.934924], [5.134429, 5.519991, 30.093132], [5.134429, 5.519991, 38.25134], [5.134429, 5.519991, 46.409548], [3.388571, 2.678991, 30.093132], [3.388571, 2.678991, 38.25134], [3.388571, 2.678991, 46.409548], [0.0, 0.0, 23.974476], [0.0, 0.0, 32.132684], [0.0, 0.0, 40.290892], [2.841, 2.841, 23.974476], [2.841, 2.841, 32.132684], [2.841, 2.841, 40.290892], [2.841, 2.841, 0.0], [0.0, 0.0, 28.05358], [0.0, 0.0, 36.211788], [0.0, 0.0, 44.369996], [2.841, 2.841, 28.05358], [2.841, 2.841, 36.211788], [2.841, 2.841, 44.369996], [2.898673, 5.459994, 26.014028], [2.898673, 5.459994, 34.172236], [2.898673, 5.459994, 42.330444], [5.624327, 2.618994, 26.014028], [5.624327, 2.618994, 34.172236], [5.624327, 2.618994, 42.330444], [2.783327, 0.222006, 21.934924], [2.783327, 0.222006, 30.093132], [2.783327, 0.222006, 38.25134], [2.783327, 0.222006, 46.409548], [0.057673, 3.063006, 30.093132], [0.057673, 3.063006, 38.25134], [0.057673, 3.063006, 46.409548]]}, "structure_after_relaxing_A": {"symbols": ["O", "O", "O", "O", "O", "O", "O", "O", "O", "O", "O", "O", "O", "O", "O", "O", "O", "O", "O", "O", "O", "O", "O", "O", "O", "O", "O", "O", "O", "O", "O", "O", "O", "Nb", "Nb", "Nb", "Nb", "Nb", "Nb", "Nb", "Nb", "Nb", "Nb", "Nb", "K", "K", "K", "K", "K", "K", "K", "K", "K", "K", "K", "O", "O", "O", "O", "O", "O", "O", "O", "O", "O", "O", "O", "O", "O", "O", "O", "O", "O", "O", "O", "O", "O", "O", "O", "O", "O", "O", "O", "O", "O", "O", "O", "O", "O", "O", "O", "O", "O", "O", "Sc", "Sc", "Sc", "Sc", "Sc", "Sc", "Sc", "Sc", "Sc", "Sc", "Sc", "Sc", "Sc", "La", "La", "La", "La", "La", "La", "La", "La", "La", "La", "La", "La", "La"], "cell": [[5.682, 0.0, 0.0], [0.0, 5.682, 0.0], [0.0, 0.0, 48.4491]], "positions": [[1.286021, 1.469301, 48.005356], [1.420505, 1.420508, 7.976317], [1.376882, 1.417771, 15.934472], [4.261505, 1.420492, 7.976354], [4.222285, 1.432374, 15.973924], [1.463058, 4.406264, 47.993564], [1.420495, 4.261508, 7.976317], [1.379755, 4.268041, 15.93329], [4.261495, 4.261492, 7.976354], [4.215882, 4.258792, 15.976006], [0.144951, 5.686493, 1.94404], [1.7e-05, 5.681995, 9.97042], [0.042403, 5.668948, 17.949136], [2.768249, 2.847988, 2.053419], [2.840983, 2.840995, 9.97042], [2.740899, 2.827737, 17.943603], [1.448401, 1.414757, 4.028513], [1.420505, 1.420508, 11.964522], [1.430035, 1.374695, 20.101383], [4.30993, 1.402602, 3.951452], [4.261505, 1.420492, 11.964486], [4.229302, 1.382012, 19.832661], [1.446469, 4.265701, 4.030909], [1.420495, 4.261508, 11.964522], [1.479875, 4.312872, 20.100543], [4.311644, 4.277843, 3.951374], [4.261495, 4.261492, 11.964486], [4.265609, 4.2451, 19.841025], [5.676282, 0.000657, 5.977551], [5.681983, 5e-06, 13.958588], [2.877676, 2.841446, 6.007759], [2.841017, 2.841005, 13.958588], [3.064129, 2.735605, 21.839665], [-0.060906, 0.024123, 0.029], [0.0, 0.0, 7.976336], [0.132747, 0.007977, 15.950529], [2.841, 2.841, 7.976336], [2.963238, 2.849709, 15.952467], [-0.114857, -0.000831, 4.027136], [0.0, 0.0, 11.964504], [-0.032243, 0.142758, 19.953239], [2.693821, 2.84051, 3.95244], [2.841, 2.841, 11.964504], [2.864242, 3.001585, 19.94489], [2.8255, 5.678833, 2.006214], [2.840975, 5.681991, 9.97042], [2.859184, 5.722925, 17.917608], [-0.059545, 2.835001, 2.003084], [2.5e-05, 2.840991, 9.97042], [0.031539, 2.87824, 17.931215], [2.815832, -0.000197, 6.002088], [2.841025, 9e-06, 13.958588], [5.648781, 2.840713, 5.998834], [5.681975, 2.841009, 13.958588], [5.710812, 2.949529, 22.013179], [1.341089, 1.54317, 23.711978], [1.167503, 1.678482, 31.707675], [1.166794, 1.677193, 39.864884], [4.07524, 1.165749, 24.26131], [4.008503, 1.162518, 32.557692], [4.00783, 1.164722, 40.716338], [4.209857, 1.294136, 0.008908], [1.806979, 4.578357, 23.656934], [1.673497, 4.519482, 31.707675], [1.670547, 4.519074, 39.86348], [4.514402, 4.036731, 24.445649], [4.514497, 4.003518, 32.557692], [4.509963, 4.006113, 40.718876], [4.411295, 4.198241, -0.005054], [0.538515, 0.131531, 26.03595], [0.547571, 0.162009, 34.172236], [0.536641, 0.160441, 42.315435], [2.32056, 3.00559, 26.028358], [2.293429, 3.003009, 34.172236], [2.293937, 3.004319, 42.313436], [1.184379, 1.675771, 28.479356], [1.167503, 1.678482, 36.636796], [1.115146, 1.715857, 44.737291], [4.027162, 1.170023, 27.609181], [4.008503, 1.162518, 35.786779], [3.971874, 1.126233, 43.973019], [1.684897, 4.517231, 28.489663], [1.673497, 4.519482, 36.636796], [1.711824, 4.560711, 44.737723], [4.538088, 3.992972, 27.642024], [4.514497, 4.003518, 35.786779], [4.542634, 3.966673, 43.990041], [5.349546, 5.65289, 21.859425], [5.136174, 5.522806, 30.097182], [5.134429, 5.519991, 38.25134], [5.236232, 5.591059, 46.377049], [3.397344, 2.675336, 30.098148], [3.388571, 2.678991, 38.25134], [3.28251, 2.710865, 46.363611], [0.077197, -0.040025, 24.009923], [0.0, 0.0, 32.132684], [-0.004896, -0.000235, 40.280507], [2.839506, 2.850469, 24.017875], [2.841, 2.841, 32.132684], [2.840898, 2.840697, 40.281068], [2.835039, 2.880598, -0.021942], [0.008553, -0.002312, 28.058789], [0.0, 0.0, 36.211788], [0.014726, -0.00881, 44.341159], [2.860325, 2.848599, 28.060456], [2.841, 2.841, 36.211788], [2.811764, 2.83228, 44.346724], [2.918457, 5.483867, 25.982104], [2.898673, 5.459994, 34.172236], [2.890034, 5.454078, 42.321253], [5.649771, 2.619435, 26.006843], [5.624327, 2.618994, 34.172236], [5.622746, 2.613008, 42.3259], [2.825044, 0.240186, 22.110458], [2.785537, 0.223586, 30.093684], [2.783327, 0.222006, 38.25134], [2.814674, 0.173473, 46.388418], [0.065765, 3.063848, 30.085533], [0.057673, 3.063006, 38.25134], [-0.021632, 2.99923, 46.394338]]}}, "run_times": ["r²SCAN relaxation of a strained layer in the DFT code, 4 runs (20 atoms): 23 to 74 s each on 16 vCPUs (AMD EPYC, Intel Xeon).", "r²SCAN bands and permittivity of a strained layer in the DFT code, 2 runs (20 atoms): 46 to 163 s each on 16 vCPUs (Intel Xeon).", "r²SCAN, HSE06, dielectric-dependent hybrid and spin–orbit levels of a strained layer in the DFT code, 2 runs (20 atoms): 61 to 136 s each on 16 vCPUs (AMD EPYC).", "r²SCAN relaxation of the superlattice (120 atoms): 217 s on 16 vCPUs (AMD EPYC)."]}